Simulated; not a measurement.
{"formula": "Cs2PuO2Br4", "space_group": "P2_1/c", "property": "Bader charges", "method": {"name": "r²SCAN+U (U = 1 eV on Pu), with Bader's analysis of the density", "program": "our DFT code", "known_error": "In our tests on over 100 crystals, our DFT code's and VASP's mean charges of an element differed by 0.01 e in the median, and by about 0.3 e at most, in perchlorates, where our DFT code's match a calculation with all the electrons."}, "notes": ["A Bader charge is not an oxidation state: in a salt it's usually smaller, and in an alloy it also counts how the atoms share the space.", "Our own script averages the atoms' charges, and gives any maximum of the density on a bond between two like atoms of a non-metal or metalloid to those atoms.", "The values leave out spin–orbit coupling.", "The remaining notes are on the crystal's structure and ground state.", "r²SCAN+U can choose the wrong magnetic order, or give one to a crystal that really has none."], "caution": "The crystal's structure or ground state is in some doubt; see the notes after the results.", "structure": {"cell": {"a": 6.39, "b": 9.922, "c": 10.108, "beta": 105.02}, "sites": [["Cs", "4e", 0.3163, 0.1171, 0.6583], ["Pu", "2a", 0, 0, 0], ["O", "4e", 0.2023, 0.0985, 0.9622], ["Br", "4e", 0.1638, 0.0603, 0.2815], ["Br", "4e", 0.2587, 0.7348, 0.5287]], "relaxed_in": "r²SCAN+U (U = 1 eV on Pu)", "starting_structure": "a guess, made by putting other elements into another crystal's structure, and relaxing or resizing it with learned potentials"}, "values": {"mean_charges_e": {"Cs": 0.88, "Pu": 2.5, "O": -0.8, "Br": -0.66}, "mean_basin_volumes_Å3": {"Cs": 39.3, "Pu": 16.5, "O": 17.9, "Br": 42.4}}, "ground_state": {"method": "r²SCAN+U", "program": "our DFT code", "energy_above_hull_meV_per_atom": 91, "magnetic_order": "ferromagnetic", "kind_of_order_is_decided_in_this_method": false}, "notes_on_the_results": {"notes": ["The basins leave out 3% of the cell, where the density is under 0.001 electrons per bohr³.", "The remaining notes are on the crystal's structure and ground state.", "The ground state's moments on plutonium are the spins alone, without the orbital moments that spin–orbit coupling brings. The real moments on plutonium, and their order, may be quite different, or they may vanish.", "The magnetic order is undecided, since the lowest states are too close to rank with confidence."]}, "run_times": {"this_property": ["Our DFT code, r²SCAN+U single point with Bader charges (18 atoms, 72 k-points, spin-polarised): 63 s on 16 vCPUs (Intel Xeon)."]}}